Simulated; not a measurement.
{"formula": "Ca2RhGa", "space_group": "P2_1/m", "property": "relaxed structure and formation energy", "method": {"name": "r²SCAN", "program": "dft", "known_error": "On alloys and other crystals with few anions or none in our tests, it missed measured formation enthalpies by 0.05 eV per atom and volumes by 1.5% on average. Its competing phases and elements may have used any of our builds. Put on one zero, their energies agreed within 0.13 meV per atom in nine of ten, but about one magnetic run in fifty ended in another state."}, "notes": ["A learned potential took the relaxation's first steps, and DFT finished it. No distortion of lower symmetry was looked for, except any that an order of spins or orbitals brings, so the crystal may be unstable against one.", "The hull is built from a list of measured and predicted phases of these elements, in the same method. Most of those were relaxed by a learned potential and then loosely by DFT, which in a few left the potential's cell as it was.", "In our tests the cohesive energies of 22 transition metals missed by 0.4 eV per atom on average, and a compound carries its elements' errors in proportion.", "The states at the Fermi level are averaged over about 0.1 eV.", "A label such as Ca1 counts that element's sites, in the structure's order.", "The formation energy is relative to fcc Ca, fcc Rh and α-Ga.", "Our list of phases has no other structure of this formula, so none was compared."], "structure": {"cell": {"a": 5.868, "b": 4.176, "c": 8.408, "beta": 107.7}, "sites": [["Ca", "2e", 0.2024, 0.25, 0.4259], ["Ca", "2e", 0.7275, 0.25, 0.9312], ["Rh", "2e", 0.1671, 0.25, 0.7777], ["Ga", "2e", 0.6572, 0.25, 0.2779]], "relaxed_in": "r²SCAN", "before_relaxation": {"source": "a calculated one from the Alexandria database", "space_group": "P2_1/m", "cell": {"a": 5.886, "b": 4.213, "c": 8.414, "beta": 108}, "sites": [["Ca", "2e", 0.2022, 0.25, 0.4254], ["Ca", "2e", 0.7281, 0.25, 0.9312], ["Rh", "2e", 0.1647, 0.25, 0.7786], ["Ga", "2e", 0.6549, 0.25, 0.2783]]}}, "values": {"formation_energy_eV_per_atom": -0.549, "energy_above_hull_meV_per_atom": 39, "cohesive_energy_eV_per_atom": 3.66, "band_gap_eV": 0.0, "states_at_fermi_level_per_eV_per_atom": 0.51, "unenhanced_sommerfeld_coefficient_mJ_per_K2_per_mol_of_atoms": 1.19, "density_g_per_cm3": 4.28, "volume_Å3_per_atom": 24.53, "magnetic_order": "none", "dimensions_of_bonding": 3, "is_polar": false, "nearest_neighbours_Å": {"Rh–Ga": 2.44, "Ca–Rh": 3.03, "Ca–Ga": 3.06}, "neighbours": {"Ca1": "3 Rh (1 at 3.03 and 2 at 3.12 Å), 4 Ga (1 at 3.06, 2 at 3.16 and 1 at 3.27 Å) and 6 Ca (2 at 3.65, 2 at 3.78 and 2 at 3.93 Å)", "Ca2": "3 Ga (1 at 3.07 and 2 at 3.18 Å), 4 Rh (2 at 3.13, 1 at 3.15 and 1 at 3.22 Å) and 6 Ca (2 at 3.70, 2 at 3.78 and 2 at 3.83 Å)", "Rh": "2 Ga at 2.44 Å (118° apart) and 7 Ca at 3.03 to 3.22 Å", "Ga": "2 Rh at 2.44 Å (118° apart) and 7 Ca at 3.06 to 3.27 Å"}, "lowest_mixture_of_other_formulas": [{"formula": "Ca3Rh2Ga2", "space_group": "Pbcm", "share_of_atoms": 0.803, "formation_energy_eV_per_atom": -0.666, "structure_is_from": "Alexandria"}, {"formula": "Ca5Rh", "space_group": "Pnma", "share_of_atoms": 0.124, "formation_energy_eV_per_atom": -0.215, "structure_is_from": "the Materials Project"}, {"formula": "Ca28Ga11", "space_group": "Imm2", "share_of_atoms": 0.073, "formation_energy_eV_per_atom": -0.362, "structure_is_from": "the Materials Project"}], "energy_above_that_mixture_meV_per_atom": 39}, "notes_on_the_results": {"notes": ["No lower state came from starting with parallel or opposed spins."]}, "run_times": {"relaxation_and_ground_state": ["The learned potential PET-MAD, first guess at the structure, which DFT may not use (8 atoms): 10 s on 4 vCPUs (AMD EPYC).", "r²SCAN single point, 7 runs (8 atoms): from 11 s (168 k-points, light settings) to 35 s (168 k-points, spin-polarised, light settings) on 4 vCPUs (AMD EPYC), summing to 2.2 min.", "r²SCAN single point, 5 runs: from 11 s (16 atoms, 96 k-points, spin-polarised, light settings) to 15 s (8 atoms, 420 k-points) on 16 vCPUs (AMD EPYC), summing to 62 s.", "r²SCAN relaxation (8 atoms, 240 k-points, 5 steps): 12 s on 16 vCPUs (AMD EPYC).", "r²SCAN single point with band energies (8 atoms, 240 k-points, bands at 317 k-points): 12 s on 16 vCPUs (AMD EPYC).", "Together these used 32 vCPU-minutes."]}}